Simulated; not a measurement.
{"formula": "SrO3", "space_group": "Aea2", "property": "point defect", "of": {"defect": "O vacancy", "site": ["O", "4a", 0, 0, 0.4729]}, "method": {"name": "DD-RSH-CAM supercell at one k-point, with the atoms held where r²SCAN left them after a search in PBEsol, and corrected for its size", "program": "VASP 6.6.1, with our DFT code for the band gap and the permittivities, and pydefect 0.10.1 for the correction", "known_error": "Seven anion vacancies' levels were 0.2 eV from measured ones on average."}, "notes": ["Only the nearest neighbours are listed, so longer bonds may be left out.", "In our tests on nine oxides of Zn, Cd or main-group metals, DD-RSH-CAM's gap was always wider than the measured one, by 0.7 eV on average. So this gap may be too wide, and levels may lie nearer one edge or both than is given.", "The remaining notes are on the crystal's structure and ground state.", "The gap in r²SCAN is typically 20 to 30% too narrow, by our tests."], "caution": "Some of these results are doubtful; see the notes after them.", "structure": {"cell": {"a": 5.862, "b": 6.533, "c": 5.952}, "sites": [["Sr", "4a", 0, 0, 0], ["O", "4a", 0, 0, 0.4729], ["O", "8b", 0.1199, 0.1432, 0.6168]], "relaxed_in": "r²SCAN", "starting_structure": "a calculated one, made by putting other elements into a structure from the Materials Project or the Crystallography Open Database and relaxing it with the learned potential PET-OMat"}, "values": {"host_band_gap_eV": 7.3, "stable_charges": null, "transition_levels": [{"charges": "0/-2", "above_valence_band_eV": null, "below_conduction_band_eV": null}]}, "ground_state": {"method": "r²SCAN", "program": "our DFT code", "energy_above_hull_meV_per_atom": 71, "magnetic_order": "none"}, "notes_on_the_results": {"notes": ["From another starting structure this defect rearranged the whole cell, so a lower form exists, its energies are upper limits, and its levels may be wrong.", "Charges from +2 to −2 were calculated, in a supercell of 64 atoms whose images lie 10.6 Å apart. There, at one mean-value k-point, away from Γ, VASP relaxed 16 defect structures with PBEsol, and then, with r²SCAN, the best at each charge that the defect held. A relaxation stops, often at its first step in the second functional, once it is predicted to gain under 4 meV more in the first or 8 meV in the second, and that gain is counted. One that runs out of steps may have up to 50 meV left. The size correction (after Kumagai and Oba) uses a static permittivity of 6.2 to 13.3 by axis. Of two sites it is on the one that is lowest at a charge of 0, by 0.00 eV in PBEsol. Its other charges were started only there, and on another site its levels may differ.", "VASP then ran DD-RSH-CAM on three of the defect's structures and on the perfect cell, with the atoms held. Those are the states that were stable in r²SCAN or might become so, and the hybrid hasn't tested any other charge. The valence-band top is the perfect cell's highest level, moved by r²SCAN's step from its k-point to the true top, and the gap of 7.3 eV is DD-RSH-CAM's by our DFT code. DD-RSH-CAM's share of exact exchange falls from 100% at short range to 35% at long range, which is the inverse of the crystal's electronic permittivity, and is half way between at 0.3 Å.", "The study in r²SCAN has these doubts. At a charge of −2, but for the move of the conduction-band bottom to HSE06's, electrons are bound hardly more deeply than in the perfect crystal, if at all, and may lie on the host. So that charge isn't counted. Whether a charge more negative than 0 is stable isn't known, since that turns on an energy that this method can't give. The hybrid ran only on its structures, so a level beside a charge of −2 isn't settled here either.", "As the Fermi level rises through the gap, the defect's charge seems to go from 0 to −2. (0/−2) isn't settled, and came out 3.78 eV above the valence-band top and 3.52 eV below the conduction-band bottom. It takes more than one electron at once (negative U), and there the charge −1 lies 0.22 eV higher. No positive state was found to be stable in the gap.", "Counting from the valence-band top, the study from r²SCAN's energies, in HSE06's gap of 4.5 eV, has (0/−2) at 1.78 eV. That puts (0/−2) 2.70 eV below HSE06's conduction-band bottom. Not all of that study's levels are settled.", "At a charge of 0, its 2 nearest O (at first 1.45 Å away) move about 0.45 Å inwards, and two O have formed a bond of 1.52 Å. At a charge of −2, one O atom nearby moves 1.1 Å, and then has 4 Sr at 2.34 to 2.40 Å and 1 O at 2.85 Å, while 2 other O atoms move 0.6 to 1.0 Å, and two O have formed a bond of 1.52 Å.", "At a charge of −1, DD-RSH-CAM leaves a force of 1.6 eV/Å, net of any in the perfect cell, on an atom of a localised state that misses being stable by 0.22 eV, so that state might gain up to some tenths of an eV by relaxing.", "The remark that a lower form exists rests on a run at a charge of −4, beyond the charges that were calculated here. So a further charge may be stable, but that doesn't show a lower form at any of these."]}, "run_times": {"this_property": ["Our DFT code, r²SCAN DFPT permittivity and Born charges with their ground state (8 atoms, 128 k-points, further k-points of its own for the field's response): 19 s on 4 vCPUs (Intel Xeon 6975P-C).", "Our DFT code, RPA@r²SCAN dielectric matrix at one q-point with its ground state (8 atoms, 4 k-points, 1,023 empty bands, 150 eV screening cutoff): 5 s on 16 vCPUs (AMD EPYC).", "Our DFT code, DD-RSH-CAM single point (8 atoms, 108 k-points): 13 s on 16 vCPUs (Intel Xeon 6975P-C).", "Our DFT code, r²SCAN single point (8 atoms, 96 k-points): 3 s on 4 vCPUs (AMD EPYC 9R45).", "Our DFT code, HSE06 single point (8 atoms, 108 k-points): 20 s on 16 vCPUs (AMD EPYC).", "Our DFT code, r²SCAN single point with band energies (8 atoms, 245 k-points, bands at 4 k-points): 8 s on 4 vCPUs (Intel Xeon 6975P-C).", "Our DFT code, r²SCAN DFPT Γ-point phonons, permittivity and Born charges with their ground state (8 atoms, 128 k-points, further k-points of its own for the field's response): 54 s on 4 vCPUs (Intel Xeon 6975P-C).", "pydefect, finite-size charge corrections, 16 runs: 2 s each on 4 vCPUs, summing to 32 s.", "Its runs, timed or not, include those on the perfect crystal, and the semilocal search for the defect's structures."]}}